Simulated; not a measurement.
{"formula": "Cu2InGaO4", "space_group": "P-3m1", "property": "point defect", "of": {"defect": "Cu vacancy"}, "method": {"name": "DD-RSH-CAM supercell at one k-point, with the atoms held where r²SCAN left them after a search in PBEsol, and corrected for its size", "program": "VASP 6.6.1, with our DFT code for the band gap and the permittivities, and pydefect 0.10.1 for the correction"}, "notes": ["Charges from +1 to −1 were calculated, in a supercell of 96 atoms whose images lie 10.9 Å apart. There, at one mean-value k-point, away from Γ, VASP relaxed ten defect structures with PBEsol, and then, with r²SCAN, the best at each charge that the defect held. A relaxation stops, often at its first step in the second functional, once it is predicted to gain under 4 meV more in the first or 8 meV in the second, and that gain is counted. One that runs out of steps may have up to 50 meV left. The size correction (after Kumagai and Oba) uses a static permittivity of 6.7 to 11.0 by axis.", "The remaining notes are on the crystal's structure and ground state.", "r²SCAN binds monovalent Cu in oxides too weakly against divalent Cu and the metal, by about 0.1 eV for each Cu atom in our test against measurement. So it makes Cu₂O unstable against CuO and Cu, though the real one is stable.", "r²SCAN puts Cu's and Ag's filled d levels too high, so such a compound's gap is typically 0.8 to 1.5 eV too narrow, and can close."], "caution": "Some of these results are doubtful; see the notes after them.", "structure": {"cell": {"a": 3.132, "c": 11.548}, "sites": [["Cu", "2d", "1/3", "2/3", 0.2584], ["In", "1a", 0, 0, 0], ["Ga", "1b", 0, 0, 0.5], ["O", "2d", "1/3", "2/3", 0.0992], ["O", "2d", "1/3", "2/3", 0.4177]], "relaxed_in": "r²SCAN", "starting_structure": "a calculated one from the Open Quantum Materials Database"}, "values": {"host_band_gap_eV": 2.64, "stable_charges": [0, -1], "transition_levels": [{"charges": "0/-1", "above_valence_band_eV": null, "below_conduction_band_eV": null}]}, "ground_state": {"method": "r²SCAN", "program": "our DFT code", "energy_above_hull_meV_per_atom": 66, "magnetic_order": "none"}, "notes_on_the_results": {"notes": ["VASP then ran DD-RSH-CAM on two of the defect's structures and on the perfect cell, with the atoms held. Those are the states that were stable in r²SCAN or might become so, and the hybrid hasn't tested any other charge. The valence-band top is the perfect cell's highest level, moved by r²SCAN's step from its k-point to the true top, and the gap of 2.6 eV is DD-RSH-CAM's by our DFT code. DD-RSH-CAM's share of exact exchange falls from 100% at short range to 19% at long range, which is the inverse of the crystal's electronic permittivity, and is half way between at 0.3 Å. In our tests DD-RSH-CAM gives Cu₂O its measured gap, but makes those of CuCl, CuBr and CuI 0.5 to 0.8 eV too wide.", "A carrier that is widely spread in r²SCAN isn't shown to be localised in the hybrid. In so small a cell its exchange with itself and the size correction then make its level too deep, so that isn't settled. In our tests such acceptors came out 0.15 to 0.35 eV deeper than measured.", "As the Fermi level rises through the gap, the defect's charge goes from 0 to −1. (0/−1) isn't settled, and came out 1.77 eV above the valence-band top and 0.87 eV below the conduction-band bottom. No positive state was found to be stable in the gap.", "Counting from the valence-band top, the study from r²SCAN's energies, in HSE06's gap of 1.9 eV, has (0/−1) at 0.11 eV. That puts (0/−1) 1.76 eV below HSE06's conduction-band bottom.", "At a charge of −1, its 2 nearest O (at first 1.84 Å away) move about 0.05 Å outwards. At a charge of 0, with one unpaired electron and 77% of the atoms' spin on seven Cu, its 2 nearest O (at first 1.84 Å away) move about 0.05 Å outwards."], "on_the_method": {"known_error": "This sort of defect wasn't checked systematically, but donors' levels deeper than 0.1 eV were 0.4 eV from measured ones on average, and anion vacancies' 0.2 eV."}}, "run_times": {"this_property": ["Our DFT code, r²SCAN DFPT permittivity and Born charges with their ground state (8 atoms, 225 k-points, further k-points of its own for the field's response): 24 s on 16 vCPUs (Intel Xeon).", "Our DFT code, RPA@r²SCAN dielectric matrix at one q-point with its ground state (8 atoms, 9 k-points, 881 empty bands, 150 eV screening cutoff): 15 s on 4 vCPUs (Intel Xeon).", "Our DFT code, DD-RSH-CAM single point (8 atoms, 225 k-points): 45 s on 16 vCPUs (AMD EPYC).", "Our DFT code, DD-RSH-CAM's screened stand-in single point with band energies (8 atoms, 225 k-points, bands at 3 k-points): 70 s on 16 vCPUs (AMD EPYC).", "Our DFT code, r²SCAN single point (8 atoms, 144 k-points): 7 s on 4 vCPUs (Intel Xeon Platinum 8488C).", "Our DFT code, HSE06 single point with band energies (8 atoms, 225 k-points, bands at 3 k-points): 48 s on 16 vCPUs (AMD EPYC).", "Our DFT code, r²SCAN single point with band energies (8 atoms, 225 k-points, bands at 4 k-points): 7 s on 4 vCPUs (AMD EPYC).", "Our DFT code, r²SCAN DFPT Γ-point phonons, permittivity and Born charges with their ground state (8 atoms, 225 k-points, further k-points of its own for the field's response): 33 s on 16 vCPUs (AMD EPYC).", "pydefect, finite-size charge corrections, 10 runs: 2 to 3 s each on 4 vCPUs, summing to 23 s.", "Its runs, timed or not, include those on the perfect crystal, and the semilocal search for the defect's structures."]}}